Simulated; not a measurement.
{"formula": "TiNi9Sn2", "space_group": "P4/mmm", "property": "orbital make-up of the electronic states", "method": {"name": "r²SCAN, with Löwdin's projections of the states", "program": "our DFT code", "known_error": "In our tests on 61 crystals, our DFT code and VASP agreed within 0.05 eV on a centre and 1 point on a share nine times in ten, but another choice of orbitals often changes a share by 10 to 60% of itself, and typically moves a centre by 0.1 eV, or by 0.3 for an early metal's d and 0.7 for a metal's p."}, "notes": ["Our DFT code projects the states on free atoms' orbitals, made orthogonal by Löwdin's method, and our own script averages over energy, so counts and shares are approximate.", "A shell's centre is the mean energy of the middle 80% of its filled states, over all its element's atoms, and its marks are the means around their 10% and 90% points. Its count includes its share of the bonds, so a formally empty shell has one too.", "Energies are from the Fermi level, and states are counted down to −12 eV, or −17 for Ti 3d, Sn 5s and Sn 5p. A shell may have gaps between its marks, so its centre is a mean and needn't be a level. Weight in a distant band can pull a mark far out, and the centre too.", "Densities of states are of both spins, and are converged to about 5%, except beside narrow peaks and in dips. Those at the Fermi level are averaged over about 0.1 eV, so beside a steep edge they take in its tail.", "The rest of the states lies in shells that aren't named, such as most elements' outer s, or in no orbital, as between the atoms. Most metals' empty p shells aren't projected on, so their neighbours' counts and shares take in part of that weight.", "These states are calculated without spin–orbit coupling, which would split Sn 5p."], "values": {"filled_shells": {"Ti 3d": {"electrons_per_atom": 2.9, "centre_eV": -2.64, "lower_mark_eV": -4.4, "upper_mark_eV": -0.9}, "Ni 3d": {"electrons_per_atom": 8.9, "centre_eV": -1.86, "lower_mark_eV": -3.5, "upper_mark_eV": -0.6}, "Sn 5s": {"electrons_per_atom": 1.5, "centre_eV": -8.6, "lower_mark_eV": -10.7, "upper_mark_eV": -3.0}, "Sn 5p": {"electrons_per_atom": 3.0, "centre_eV": -4.61, "lower_mark_eV": -7.2, "upper_mark_eV": -2.0}}, "states_at_the_fermi_level_per_eV_per_atom": 0.39, "mean_states_per_eV_per_atom_in_ranges_from_the_fermi_level": {"−1.5 to 0 eV": 2.04, "−0.3 to 0 eV": 1.06, "0 to 0.3 eV": 0.21, "0 to 1.5 eV": 0.52}, "shares_at_the_fermi_level_percent": {"Ni 3d": 85, "Sn 5p": 6, "Ti 3d": 2, "Sn 5s": 1, "the rest": 6}, "states_at_the_fermi_level_per_eV_per_atom_of_its_element": {"Ti 3d": 0.1, "Ni 3d": 0.45, "Sn 5s": 0.022, "Sn 5p": 0.14}}, "structure": {"cell": {"a": 3.66, "c": 10.883}, "sites": [["Ti", "1a", 0, 0, 0], ["Ni", "1c", 0.5, 0.5, 0], ["Ni", "2e", 0, 0.5, 0.5], ["Ni", "2h", 0.5, 0.5, 0.3308], ["Ni", "4i", 0, 0.5, 0.1576], ["Sn", "2g", 0, 0, 0.3291]], "relaxed_in": "r²SCAN", "starting_structure": "a calculated one from the Alexandria database"}, "ground_state": {"method": "r²SCAN", "program": "our DFT code", "energy_above_hull_meV_per_atom": 4, "magnetic_order": "none"}, "notes_on_the_results": {"notes": ["Within 1.5 eV of the Fermi level the density of states, per eV and atom and averaged over about 0.1 eV, is highest (3.51) at −1.20 eV. It stays above half of that from −1.68 to −0.68 eV, which reaches beyond those 1.5 eV. Within 1.5 eV of the Fermi level it is lowest (0.19) at +0.20 eV."]}, "run_times": {"this_property": ["Our DFT code, r²SCAN single point with density of states (12 atoms, 400 k-points, 1,944-point k-mesh for the density of states): 30 s on 16 vCPUs (AMD EPYC)."]}}